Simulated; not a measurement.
{"formula": "C12H18BaN8O10", "space_group": "C2", "property": "band gap under pressure", "method": {"name": "r²SCAN+rVV10, from cells of slightly less and more volume with the shape and atoms relaxed, at 0 K", "program": "dft", "known_error": "In our tests of r²SCAN on nine mostly stiff crystals without moments, the gap's dE/d ln V was on average 1.0 eV from the measured one and its dE/dP 7 meV per GPa, though a soft crystal's error per GPa can be many times that."}, "notes": ["Its molecules, chains or layers are only weakly bound to one another, so the modulus, and any slope per GPa, is rough.", "The remaining notes are on the crystal's structure and ground state.", "The gap in r²SCAN+rVV10 is typically 20 to 30% too narrow, by our tests."], "structure": {"cell": {"a": 24.65, "b": 4.641, "c": 8.18, "beta": 103.92}, "sites": [["Ba", "2a", 0, 0.0157, 0], ["C", "4c", 0.0459, 0.4013, 0.3202], ["C", "4c", 0.0859, 0.5329, 0.4742], ["C", "4c", 0.1433, 0.579, 0.4379], ["C", "4c", 0.1857, 0.6966, 0.5834], ["C", "4c", 0.2228, 0.9868, 0.7855], ["C", "4c", 0.2387, 0.5977, 0.6521], ["O", "4c", 0.0213, 0.1706, 0.3399], ["O", "4c", 0.0408, 0.5307, 0.1826], ["O", "4c", 0.0831, 0.7609, 0.8668], ["O", "4c", 0.1218, 0.0471, 0.0711], ["O", "4c", 0.1677, 0.6765, 1.0123], ["N", "4c", 0.0897, 0.346, 0.6246], ["N", "4c", 0.1251, 0.8257, 0.9845], ["N", "4c", 0.1764, 0.9416, 0.668], ["N", "4c", 0.2386, 0.2845, 0.2203], ["H", "4c", 0.052, 0.243, 0.6153], ["H", "4c", 0.0683, 0.7403, 0.4991], ["H", "4c", 0.0971, 0.4721, 0.7322], ["H", "4c", 0.1215, 0.1871, 0.6368], ["H", "4c", 0.137, 0.7236, 0.3293], ["H", "4c", 0.1584, 0.3741, 0.3996], ["H", "4c", 0.199, 0.273, 0.1467], ["H", "4c", 0.2302, 0.161, 0.875], ["H", "4c", 0.2385, 0.9171, 0.3795]], "relaxed_in": "r²SCAN+rVV10", "starting_structure": "a measured one from the Crystallography Open Database"}, "values": {"gap_slope_with_pressure_meV_per_GPa": -128, "gap_slope_with_log_volume_eV": 3.21, "least_direct_gap_slope_with_log_volume_eV": 3.22, "hydrostatic_bulk_modulus_GPa": 25.0}, "ground_state": {"method": "r²SCAN+rVV10", "program": "dft", "energy_above_hull_meV_per_atom": 292, "band_gap_eV": 3.23, "magnetic_order": "none"}, "notes_on_the_results": {"notes": ["With 2% less and more volume (steps of 0.02 in ln V), and the shape and atoms relaxed, the pressure changes by +0.53 and −0.47 GPa, which is a bulk modulus of 25.0 GPa. Each 1% of volume changes a by 0.19%, b by 0.41% and c by 0.49%, and the angles too.", "The r²SCAN+rVV10 gap changes by −64 meV when squeezed and by +64 meV when stretched, so dE/d ln V is 3.21 eV and dE/dP is −128.4 meV per GPa.", "The gap stays direct, so the least direct gap has nearly the same slope."]}, "run_times": {"this_property": ["r²SCAN+rVV10 relaxation in a fixed cell, 7 runs (49 atoms, 96 k-points): from 30 s (1 step) to 1.7 min (10 steps) on 16 vCPUs (AMD EPYC), summing to 8.6 min.", "r²SCAN+rVV10 single point with band energies, 3 runs (49 atoms, 25 k-points): from 16 s to 17 s (both of those: bands at 35 k-points) on 16 vCPUs (AMD EPYC), summing to 49 s.", "Together these used 2.5 vCPU-hours."]}}